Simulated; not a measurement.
{"material": "amorphous SiO₂/largely crystalline HfO₂ with an oxide layer of 75% W and 25% Ge", "family": "dipole layers between amorphous silica and largely crystalline hafnia", "design": {"dopant": "W", "codopant": "Ge", "share": 25}, "added_cations_1e14_per_cm2": {"Ge": 1.81, "W": 5.44}, "method": "Learned potentials made this structure. NEP89 quenched the two films, and PET-MAD relaxed them, and then, with every mass set to 25 u, melted the middle of the stack at 5000 K, held it at 3200 K for 4.5 ps, cooled it to 1400 K in 9 ps and then to 100 K, and relaxed it. r²SCAN at 500 eV (PAW, Γ point, dipole correction) then relaxed it for up to 12 steps, towards 0.12 eV/Å. Atoms tagged 0 stayed where the potentials put them, and those tagged 2 moved as one body. The undoped stacks' and crystalline oxides' values were calculated beforehand in the DFT code, with the same PAW files. A threshold shift is the vacuum step of a blank, which is the same stack with a layer of HfO₂, less this stack's.", "check_against_measurements": "This method missed its check: for six elements, differences between mean shifts were 0.32 V off, where 0.25 was allowed and predicting no change gives 0.44. That supports a large change's direction, and not its size. The other quantities are unchecked. No measured shift was compared for Ge. No measured shift was compared for W.", "limits": "There is no silicon channel, gate metal or fixed charge, and the layer was put at the interface by hand. The potentials have no explicit long-range electrostatics. PET-MAD's energies favour large dipoles more than r²SCAN's do, so it probably exaggerates differences between layers. The slab's free faces can set its gap. The melt's height is fixed by an assumed volume for each oxide, which the added thickness mostly repeats.", "note": "This is one small glass. Its step scatters from glass to glass by 0.6 to 1.2 V, depending on the layer, so only the mean of many is a prediction. A state's shares are as the DFT code divides it among the atoms, and another division would give other shares.", "zero_of_the_shifts": "The blank only adds HfO₂ to HfO₂, which should shift nothing, yet its vacuum step lies 0.26 ± 0.05 V from that of the stack with no layer, for an unknown cause. So the zero of these shifts is unsure by about that much, and those from the blank were mostly more negative than the measured ones.", "threshold_shift_of_all_cells_V": {"mean": -0.291, "standard_error": 0.09, "cells": 120, "mean_from_the_stack_with_no_layer": -0.028}, "r2SCAN": {"vacuum_step_hafnia_less_silica_eV": -0.686, "slab_gap_eV": 2.785, "highest_filled_state_shares": {"O": 0.95, "Si": 0.0, "Hf": 0.05, "W": 0.0, "Ge": 0.0}, "lowest_empty_state_shares": {"O": 0.39, "Si": 0.01, "Hf": 0.01, "W": 0.59, "Ge": 0.0}, "threshold_shift_V": -0.731, "largest_force_left_eV_per_angstrom": 0.108, "dopants": {"Ge": {"effective_coordination_number": 4.92, "oxygen_bond_angstrom": 1.81, "share_of_its_oxygens_on_Si": 0.3, "share_of_its_oxygens_on_Hf": 0.5}, "W": {"effective_coordination_number": 4.63, "oxygen_bond_angstrom": 1.838, "share_of_its_oxygens_on_Si": 0.19, "share_of_its_oxygens_on_Hf": 0.5}}, "Si_O_Si_bridges": 43, "oxygens_on_one_Si": 10, "O_O_bonds": 0}, "structure_from_the_learned_potentials": {"cell_angstrom": [10.5, 10.5, 31.0], "elements": "O O O O O O Si O O O O O Si Si O O Si O O Si O O Si Si O O O Si O Si Si O O O O O Si O O O Si O O Si Si Si O Si Si Si Si Si O O Si Si O O O O O Si O O Si O O O O O O O Hf O Hf Hf O Hf Hf Hf O Hf O O O O O O O Hf Hf O Hf Hf O O O O Hf O O O Hf O O O O Hf O O O O O Hf O O O Hf Hf Hf O Hf O O O Hf Hf O O O O O O O O O O Hf Hf O O O Hf O O O W Ge O O O W W O O O O O O O O W O O O O O O W O O W Ge O", "tags": "110111010000111101000011111101010110011010100010111110011111100110000001211121212222122121212111212211212112111221112111122221221122122221211122111111111111111111111111111111", "positions_angstrom": [[9.149, 2.741, 11.908], [3.114, 3.592, 12.173], [5.738, 10.232, 6.572], [6.262, 7.908, 10.907], [4.966, 5.892, 11.551], [3.044, 8.962, 15.269], [6.43, 6.566, 7.801], [9.448, 5.849, 14.475], [1.25, 0.537, 7.686], [0.655, 1.933, 5.565], [3.642, 8.702, 7.011], [6.142, 5.999, 9.322], [6.29, 5.245, 12.295], [5.21, 6.87, 10.273], [10.057, 1.228, 9.324], [5.157, 9.097, 12.985], [0.728, 7.141, 8.202], [1.862, 2.349, 9.936], [9.621, 7.134, 5.655], [8.644, 1.46, 8.54], [10.139, 5.967, 7.959], [3.02, 0.403, 5.893], [0.005, 5.909, 10.712], [8.902, 2.209, 13.422], [7.664, 9.865, 11.947], [7.14, 4.315, 11.305], [0.02, 9.737, 11.804], [8.849, 6.785, 13.286], [0.461, 9.756, 5.46], [6.158, 9.312, 11.677], [0.999, 1.764, 8.722], [3.216, 5.784, 16.323], [2.16, 6.698, 7.549], [0.569, 7.163, 9.816], [9.505, 4.72, 10.186], [4.944, 6.432, 7.086], [1.363, 0.512, 6.069], [7.934, 2.593, 9.502], [9.274, 0.639, 13.578], [7.773, 0.113, 8.314], [3.976, 0.266, 10.05], [8.379, 9.39, 6.143], [4.501, 10.398, 17.287], [7.14, 9.61, 7.2], [4.124, 10.233, 6.95], [3.674, 7.267, 7.721], [4.058, 1.661, 10.863], [10.28, 2.947, 6.55], [1.625, 10.125, 11.822], [9.133, 9.765, 12.708], [2.652, 2.274, 11.362], [8.448, 3.582, 10.691], [0.605, 4.755, 16.235], [0.056, 8.493, 7.606], [9.87, 8.713, 6.153], [2.097, 4.701, 16.922], [9.737, 6.563, 11.964], [2.527, 10.048, 10.417], [7.299, 6.308, 13.022], [8.99, 8.384, 13.585], [7.275, 2.312, 13.684], [9.252, 5.818, 6.603], [8.962, 2.128, 7.088], [5.36, 10.136, 10.558], [10.447, 4.584, 14.77], [9.746, 4.379, 5.959], [3.961, 7.389, 9.317], [6.796, 8.162, 7.864], [7.65, 5.815, 7.008], [4.055, 0.388, 8.444], [0.745, 3.134, 7.866], [1.804, 1.202, 12.271], [5.195, 6.65, 24.01], [0.528, 7.249, 19.822], [3.654, 1.784, 17.656], [8.406, 5.499, 20.204], [5.194, 2.766, 25.483], [6.82, 8.313, 21.39], [3.444, 4.062, 25.113], [1.655, 0.428, 20.032], [1.695, 2.767, 25.486], [6.946, 9.313, 25.111], [10.445, 0.284, 23.725], [6.944, 2.813, 23.529], [8.107, 4.11, 18.557], [5.197, 8.018, 25.481], [5.194, 10.459, 25.535], [7.349, 1.76, 19.728], [3.442, 2.812, 23.528], [1.839, 5.545, 20.343], [3.445, 9.313, 25.111], [9.068, 6.597, 18.343], [6.942, 4.062, 25.113], [10.358, 3.041, 21.375], [1.019, 8.019, 17.122], [1.673, 4.02, 21.662], [3.445, 0.285, 23.721], [8.564, 9.374, 21.024], [8.692, 6.649, 24.011], [10.448, 8.063, 23.524], [1.658, 9.511, 21.608], [8.708, 1.604, 21.934], [10.445, 9.31, 25.112], [1.73, 1.561, 21.801], [3.446, 5.535, 23.724], [5.21, 6.801, 21.921], [5.19, 1.963, 21.871], [1.694, 6.649, 24.009], [10.355, 4.743, 20.154], [3.856, 4.575, 20.632], [6.468, 4.559, 20.602], [8.695, 8.018, 25.482], [8.694, 10.459, 25.54], [7.042, 2.77, 21.478], [8.59, 1.332, 17.643], [5.125, 5.487, 18.357], [10.445, 2.81, 23.531], [8.801, 0.226, 19.429], [10.492, 8.346, 21.455], [3.386, 2.832, 21.435], [0.096, 9.564, 19.563], [5.196, 1.399, 24.01], [3.446, 8.062, 23.526], [1.694, 5.208, 25.536], [5.194, 5.209, 25.538], [2.729, 9.193, 17.451], [1.694, 1.399, 24.013], [8.696, 2.768, 25.486], [2.738, 3.231, 16.733], [2.911, 9.346, 19.462], [8.691, 5.208, 25.539], [6.943, 5.535, 23.723], [1.67, 6.936, 21.928], [6.948, 8.063, 23.525], [1.694, 8.017, 25.48], [6.947, 0.287, 23.723], [1.695, 10.458, 25.538], [3.444, 8.375, 21.331], [10.444, 4.063, 25.115], [6.556, 7.378, 16.904], [6.703, 6.934, 19.925], [8.779, 6.897, 21.751], [8.696, 1.4, 24.014], [10.442, 5.535, 23.725], [2.93, 6.592, 13.169], [1.207, 4.552, 13.792], [7.39, 2.622, 17.964], [2.286, 5.07, 12.577], [1.411, 5.228, 11.103], [3.609, 6.89, 19.998], [5.172, 9.362, 21.362], [5.026, 6.223, 16.751], [10.151, 7.989, 18.291], [6.814, 9.985, 16.072], [2.419, 9.114, 12.784], [8.61, 4.083, 21.672], [7.399, 3.05, 16.116], [5.73, 4.811, 15.833], [5.562, 2.501, 17.955], [1.966, 5.061, 18.453], [9.654, 3.177, 14.49], [6.03, 9.187, 17.352], [5.566, 4.296, 13.39], [1.998, 0.528, 17.732], [6.784, 9.684, 18.89], [4.866, 7.178, 14.841], [4.828, 2.144, 15.242], [9.011, 9.28, 17.823], [3.738, 8.162, 13.848], [4.352, 7.96, 17.429], [10.383, 1.573, 19.873], [6.095, 3.212, 14.815], [5.149, 5.83, 20.293], [3.173, 1.867, 19.616]]}, "structure_after_r2SCAN": {"cell_angstrom": [10.5, 10.5, 31.0], "elements": "O O O O O O Si O O O O O Si Si O O Si O O Si O O Si Si O O O Si O Si Si O O O O O Si O O O Si O O Si Si Si O Si Si Si Si Si O O Si Si O O O O O Si O O Si O O O O O O O Hf O Hf Hf O Hf Hf Hf O Hf O O O O O O O Hf Hf O Hf Hf O O O O Hf O O O Hf O O O O Hf O O O O O Hf O O O Hf Hf Hf O Hf O O O Hf Hf O O O O O O O O O O Hf Hf O O O Hf O O O W Ge O O O W W O O O O O O O O W O O O O O O W O O W Ge O", "tags": "110111010000111101000011111101010110011010100010111110011111100110000001211121212222122121212111212211212112111221112111122221221122122221211122111111111111111111111111111111", "positions_angstrom": [[9.072, 2.683, 11.897], [3.034, 3.503, 12.241], [5.738, 10.232, 6.572], [6.258, 7.88, 10.899], [4.939, 5.88, 11.564], [2.805, 8.692, 15.325], [6.43, 6.566, 7.801], [9.367, 5.813, 14.52], [1.25, 0.537, 7.686], [0.655, 1.933, 5.565], [3.642, 8.702, 7.011], [6.142, 5.999, 9.322], [6.269, 5.233, 12.309], [5.198, 6.848, 10.28], [10.054, 1.225, 9.314], [5.092, 8.867, 13.065], [0.728, 7.141, 8.202], [1.83, 2.323, 9.964], [9.621, 7.134, 5.655], [8.644, 1.46, 8.54], [10.139, 5.967, 7.959], [3.02, 0.403, 5.893], [-0.007, 5.885, 10.717], [8.746, 2.126, 13.384], [7.583, 9.788, 12.034], [7.102, 4.3, 11.302], [-0.025, 9.675, 11.822], [8.833, 6.748, 13.303], [0.461, 9.756, 5.46], [6.077, 9.215, 11.773], [0.999, 1.764, 8.722], [2.984, 5.396, 16.396], [2.16, 6.698, 7.549], [0.546, 7.148, 9.817], [9.476, 4.703, 10.203], [4.944, 6.432, 7.086], [1.363, 0.512, 6.069], [7.916, 2.592, 9.482], [9.226, 0.593, 13.579], [7.773, 0.113, 8.314], [3.937, 0.219, 10.061], [8.379, 9.39, 6.143], [4.112, 10.028, 17.412], [7.14, 9.61, 7.2], [4.124, 10.233, 6.95], [3.674, 7.267, 7.721], [4.017, 1.624, 10.861], [10.28, 2.947, 6.55], [1.594, 10.029, 11.829], [9.088, 9.708, 12.731], [2.611, 2.196, 11.394], [8.408, 3.568, 10.692], [0.439, 4.481, 16.201], [0.056, 8.493, 7.606], [9.87, 8.713, 6.153], [1.852, 4.338, 17.005], [9.768, 6.512, 12.01], [2.477, 10.004, 10.402], [7.287, 6.313, 12.989], [8.987, 8.338, 13.622], [7.112, 2.133, 13.579], [9.252, 5.818, 6.603], [8.962, 2.128, 7.088], [5.26, 10.057, 10.673], [10.256, 4.462, 14.752], [9.746, 4.379, 5.959], [3.961, 7.389, 9.317], [6.796, 8.162, 7.864], [7.65, 5.815, 7.008], [4.055, 0.388, 8.444], [0.745, 3.134, 7.866], [1.783, 1.102, 12.287], [4.807, 6.166, 24.16], [0.168, 6.81, 19.961], [3.255, 1.374, 17.872], [8.019, 5.027, 20.328], [4.806, 2.282, 25.633], [6.441, 7.824, 21.557], [3.057, 3.578, 25.263], [1.264, -0.044, 20.187], [1.307, 2.283, 25.636], [6.558, 8.829, 25.261], [10.057, -0.201, 23.875], [6.557, 2.328, 23.679], [7.683, 3.694, 18.62], [4.809, 7.534, 25.631], [4.807, 9.974, 25.685], [6.987, 1.354, 19.83], [3.055, 2.327, 23.678], [1.448, 5.077, 20.452], [3.057, 8.829, 25.261], [8.743, 6.151, 18.465], [6.555, 3.578, 25.263], [9.972, 2.575, 21.525], [0.674, 7.611, 17.232], [1.288, 3.555, 21.786], [3.057, -0.2, 23.871], [8.155, 8.906, 21.154], [8.305, 6.164, 24.161], [10.06, 7.579, 23.674], [1.271, 9.031, 21.752], [8.31, 1.131, 22.072], [10.057, 8.826, 25.262], [1.352, 1.087, 21.96], [3.058, 5.051, 23.874], [4.823, 6.301, 22.064], [4.801, 1.504, 22.02], [1.306, 6.164, 24.159], [9.976, 4.269, 20.281], [3.468, 4.088, 20.714], [6.077, 4.088, 20.73], [8.307, 7.533, 25.632], [8.306, 9.975, 25.69], [6.647, 2.292, 21.613], [8.262, 0.9, 17.784], [4.794, 5.091, 18.447], [10.058, 2.326, 23.681], [8.402, -0.218, 19.571], [10.101, 7.872, 21.607], [2.998, 2.376, 21.6], [-0.308, 9.094, 19.718], [4.808, 0.915, 24.16], [3.058, 7.578, 23.676], [1.307, 4.724, 25.686], [4.806, 4.724, 25.688], [2.374, 8.793, 17.562], [1.307, 0.914, 24.163], [8.308, 2.284, 25.636], [2.472, 2.848, 16.868], [2.515, 8.876, 19.577], [8.303, 4.724, 25.689], [6.556, 5.05, 23.873], [1.289, 6.449, 22.062], [6.56, 7.579, 23.675], [1.306, 7.533, 25.63], [6.559, -0.198, 23.873], [1.308, 9.974, 25.688], [3.055, 7.892, 21.474], [10.056, 3.578, 25.265], [6.26, 7.039, 17.08], [6.332, 6.473, 20.07], [8.397, 6.422, 21.885], [8.309, 0.916, 24.164], [10.055, 5.051, 23.875], [2.762, 6.432, 13.256], [0.924, 4.359, 13.666], [7.027, 2.173, 18.027], [2.132, 4.938, 12.606], [1.408, 5.194, 11.068], [3.239, 6.426, 20.128], [4.787, 8.863, 21.506], [4.768, 5.857, 16.858], [9.812, 7.553, 18.418], [6.422, 9.629, 16.152], [2.387, 8.994, 12.771], [8.218, 3.611, 21.786], [7.034, 2.52, 16.161], [5.576, 4.517, 15.925], [5.199, 2.018, 18.031], [1.604, 4.694, 18.525], [9.337, 3.138, 14.504], [5.668, 8.831, 17.45], [5.592, 4.294, 13.43], [1.609, 0.109, 17.889], [6.401, 9.353, 18.986], [4.668, 6.948, 14.95], [4.565, 2.019, 14.87], [8.638, 8.825, 17.971], [3.608, 7.969, 13.924], [4.02, 7.588, 17.512], [10.009, 1.104, 20.035], [5.938, 3.003, 14.744], [4.768, 5.36, 20.422], [2.795, 1.392, 19.804]]}, "run_times": ["melt and quench of 2 cells with the learned potential PET-MAD, 64 runs (174 atoms): 2,269 to 6,109 s each on 4 vCPUs (AMD EPYC, Intel Xeon).", "r²SCAN relaxation, 127 runs (174 atoms): 127 to 1,361 s each on 16 vCPUs (AMD EPYC, Intel Xeon).", "HSE06 single point, 4 runs (174 atoms): 421 to 807 s each on 16 vCPUs (AMD EPYC, Intel Xeon)."]}